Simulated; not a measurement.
{"formula": "SrPb2Br6", "space_group": "R-3m", "property": "effective masses", "method": {"name": "r²SCAN+rVV10 without spin–orbit coupling or phonons, as the bare bands' conductivity masses, averaged over each edge's carriers at 300 K", "program": "The DFT code and BoltzTraP2 26.3.1", "known_error": "Without spin–orbit coupling, masses in compounds of Tl, Pb, Bi, Po or At can be far off, and in our tests on two lead chalcogenides were about four times the measured ones or more."}, "notes": ["A carrier's mass is the harmonic mean over directions.", "The distance to the next band is the least at one k-point, among the states within 0.1 eV of the edge.", "Spin–orbit coupling on its heavy atoms can change the masses markedly.", "Values are capped at 50 mₑ. A heavier mass is only rough, and the interpolation's noise can make it far too light.", "Coordinates of k are in the reciprocal axes of the conventional cell.", "The remaining notes are on the crystal's structure and ground state.", "Without spin–orbit coupling, the gap in r²SCAN+rVV10 of a halide of Tl or Pb is typically about 10% too narrow.", "With spin–orbit coupling a gap in r²SCAN+rVV10 is usually too narrow, so it needn't be nearer the real one than the gap without."], "structure": {"cell": {"a": 4.469, "c": 55.456}, "sites": [["Sr", "3a", 0, 0, 0], ["Pb", "6c", 0, 0, 0.4444], ["Br", "6c", 0, 0, 0.0818], ["Br", "6c", 0, 0, 0.1929], ["Br", "6c", 0, 0, 0.3045]], "relaxed_in": "r²SCAN+rVV10", "starting_structure": "a calculated one, made by putting other elements into a structure from the Materials Project or the Crystallography Open Database and relaxing it with the learned potential PET-OMat"}, "values": {"electron_mass_mₑ": 0.53, "electron_masses_by_direction_mₑ": {"in the ab plane": 0.36, "along c": 10}, "electron_density_of_states_mass_mₑ": 0.68, "effective_density_of_conduction_states_at_300_K_per_cm3": 1.4e+19, "conduction_bottom_at": "Γ", "distance_to_the_next_conduction_band_eV": 0.12, "hole_mass_mₑ": 2.0, "hole_masses_by_direction_mₑ": {"in the ab plane": 1.4, "along c": "over 50"}, "hole_density_of_states_mass_mₑ": 3.4, "effective_density_of_valence_states_at_300_K_per_cm3": 1.6e+20, "valence_top_at": "near k = (0.33, 0.33, 0)", "distance_to_the_next_valence_band_eV": 0.15}, "ground_state": {"method": "r²SCAN+rVV10", "program": "dft", "energy_above_hull_meV_per_atom": 49, "magnetic_order": "none"}, "notes_on_the_results": {"notes": ["Holes, whose edge lies at a point near k = (0.33, 0.33, 0): 1.36 mₑ in the ab plane and 190 along c, with a harmonic mean of 2.04. Their density-of-states mass, with all bands and valleys, is 3.37 mₑ. At the edge's own wavevector, the next band lies 0.27 eV lower. Among the states within 0.1 eV of the edge, that vertical distance falls to about 0.15 eV.", "The remaining notes are on the crystal's structure and ground state.", "Another structure of this formula, one from Alexandria in space group C2/m, lies 20 meV per atom below the crystal."]}, "run_times": {"this_property": ["r²SCAN+rVV10 single point with band energies, 3 runs (9 atoms, 25 k-points): from 6 s (bands at 1 k-point) to 9 s (bands at 24 k-points) on 4 vCPUs (Intel Xeon), summing to 23 s.", "r²SCAN+rVV10 single point with band energies, 4 runs (9 atoms, 25 k-points): from 8 s (bands at 146 k-points) to 22 s (bands at 159 k-points) on 16 vCPUs, summing to 48 s.", "BoltzTraP2, band interpolation and Boltzmann transport (9 atoms, 4 bands, 316 irreducible k-points): 9 s on 4 vCPUs (AMD EPYC).", "Together these used 15 vCPU-minutes."]}}